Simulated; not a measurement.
{"formula": "ZnGa", "space_group": "P4/mmm", "property": "optical response and colour of a metal", "method": {"name": "r²SCAN", "program": "dft", "known_error": "In our tests on 21 metals, its reflectance near 633 nm missed the measured one by 4 percentage points in the median, but by 19 to 28 in copper, TiN and AuAl₂, and in an earlier test by 38 in VN."}, "notes": ["The spectrum is that of independent particles, without local fields or spin–orbit coupling. The free electrons' damping isn't calculated, but taken as 0.1 eV. The transitions between bands are smeared by 0.1 eV, and their lifetimes, which would smooth peaks and dips, are left out.", "A reflectance is a flat surface's at normal incidence, and the colour is that of its mirror reflection in daylight. They and ε are means over polarisations. The film is free-standing and has that mean ε, and the sunlight is AM1.5G. The sphere is far smaller than the wavelength, and a value for a range is a mean over photon energy.", "The lowest plasmon is taken as the first energy at which ε₁ rises through zero with an ε₂ under 2, or under 5 if that zero is sharp. The strongest peak of energy loss can lie far higher. Over 8 eV ε₁ often grazes zero, so the plasmon can be many eV wide, and another zero could have counted. Its energy hasn't been tested against measurement."], "structure": {"cell": {"a": 2.834, "c": 3.949}, "sites": [["Zn", "1a", 0, 0, 0], ["Ga", "1d", 0.5, 0.5, 0.5]], "relaxed_in": "r²SCAN", "starting_structure": "a calculated one from the Alexandria database"}, "values": {"unscreened_plasma_energy_of_free_electrons_eV": 12.24, "least_unscreened_plasma_energy_over_polarisations_eV": 11.55, "polarisation_of_plasmon_and_onset": "none, as they are those of the mean ε", "lowest_plasmon_eV": 13.45, "interband_onset_eV": null, "reflectance_percent": {"450 nm": 90, "550 nm": 89, "633 nm": 87, "650 nm": 87}, "permittivity_at_633_nm": {"ε1": -49, "ε2": 28}, "interband_ε2": {"0.5 eV": 21, "0.75 eV": 36, "1 eV": 22, "1.25 eV": 25, "1.5 eV": 41, "2 eV": 24, "3 eV": 6.5, "5 eV": 1.2}, "plasmonic_quality_−ε1/ε2_at_633_nm": 1.8, "colour_CIELAB": {"L*": 95, "a*": 0, "b*": -1, "C*": 1}, "sunlight_absorbed_by_an_opaque_piece_percent": 10, "daylight_through_a_10_nm_film_percent": 9, "width_of_hyperbolic_range_eV": 0.0, "absorption_of_a_small_sphere_in_water_um2_per_um3": {"400 to 700 nm": 2.9, "700 to 1350 nm": 1.1}, "mean_interband_ε2_from_800_to_2500_nm": 28}, "ground_state": {"method": "r²SCAN", "program": "dft", "energy_above_hull_meV_per_atom": 104, "magnetic_order": "none"}, "notes_on_the_results": {"notes": ["The free electrons' plasma energy is 12.24 eV (12.6 across c and 11.5 along c). With the transitions between bands, the lowest plasmon lies at 13.45 eV, where the mean ε₁ rises through zero and ε₂, with the free electrons' part, is 0.39.", "Up to 8 eV, the mean ε₂ of the transitions between bands has local peaks of 35 at 0.8 eV and 41 at 1.6 eV. It is already over 1 at 0.3 eV, the lowest energy that is looked at, so no onset is given. A clear window, in which it stays under 1 just above the plasmon, is looked for only where the plasmon lies under 5 eV.", "At 633 nm, by axis, ε is −57 + 21i across c and −34 + 41i along c. Depending on the polarisation, it reflects 91% across c and 79% along c, a contrast of 12 points.", "The absorption of a small sphere of it in water has no strong, clear peak between 0.5 and 5 eV, but rises to 30 μm² per μm³ by 5 eV. The sphere's plasmon needs ε₁ near −3.5 and a small ε₂.", "The remaining notes are on the crystal's structure and ground state.", "Another structure of this formula, one from Alexandria in space group Cmcm, lies 54 meV per atom below the crystal."]}, "run_times": {"this_property": ["r²SCAN single point with independent-particle optics (2 atoms, 1,792 k-points, 448-point k-mesh for the optics, 25 bands, k·p interpolation between the k-points): 29 s on 4 vCPUs (Intel Xeon)."]}}